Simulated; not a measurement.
{"material": "amorphous Ge₇₈Pb₂₂ oxide", "family": "optical oxide films and glasses", "design": {"base": "Ge", "second": "Pb", "second_percent": 22, "third": null, "third_percent": 0, "fourth": null, "fourth_percent": 0}, "nominal_atomic_percent": {"Ge": 28.06, "O": 64.03, "Pb": 7.91}, "method": "One cell of this glass, which learned potentials quenched from the melt and DFT then relaxed. One cell's values scatter about the glass's. Springs kept the hot anions from pairing. So fast a quench leaves more disorder than a real glass has, and the composition may really crystallise or unmix. VASP then calculated the cells in r²SCAN+rVV10 at one k-point, without spin. A cell counts as relaxed if no force is over 0.15 eV/Å. A learned potential proposes how the ions follow a strain or a field, and directions in which it slides are pinned. That can leave one cell's modulus a fifth too high. The moduli are Voigt's averages, an upper bound. Neighbours are counted within 1.32 times the cation's usual distance to its three nearest anions, and their means are over the cations. The mean bond length averages each kind of bond's median. The formation energy is from the elements' crystals and molecules, whose runs had their own cutoff and k-meshes, with no correction. The electrons' responses are plain r²SCAN's. The spectrum is of independent electrons on a finer mesh, with the empty bands raised by HSE06's shift. Tauc's line is fitted where α is 30,000 to 200,000 per cm, and no gap is given where it ends well below the cells' lowest transitions. The index is at 633 nm, from ε∞ in a finite field, with that spectrum's dispersion.", "check_against_measurements": {"summary": "Against measurements on dense films and bulk glasses of oxides and oxynitrides, this method's mean error, and its root-mean-square error in a change, were: density 1% low and 5% (45 cases); Young's modulus 18% low and 21% (29 cases); index 1% high and 3% (34 cases); dielectric constant κ 3% low and 37% (76 cases); Tauc gap 13% low and 23% (31 cases, and 1 with no value). Over amorphous materials of all sorts, they were 1% high and 2% for 50 bond lengths, and 1% high and 13% for 53 coordination numbers. No formation energy or thermal conductivity was compared.", "properties": {"density": {"bar": "met", "least_change_taken_as_resolved": "12%"}, "Young's modulus": {"bar": "missed, with an error in a change of 21% (23% among films), against a bar of 11% and 64% for predicting no change", "least_change_taken_as_resolved": "26%"}, "refractive index": {"bar": "missed, with an error in a change of 4.1% among films, against a bar of 3.5% and 19% for predicting no change", "least_change_taken_as_resolved": "7%"}, "dielectric constant κ": {"bar": "missed, with an error in a change of 37% (45% among films), against a bar of 15% and 90% for predicting no change", "least_change_taken_as_resolved": "57%"}, "Tauc gap": {"bar": "missed, with an error in a change of 23%, against a bar of 9% and 39% for predicting no change", "least_change_taken_as_resolved": "26%"}, "mean bond length": {"bar": "missed, with an error in a change of 2.7% among films, against a bar of 2% and 22% for predicting no change", "least_change_taken_as_resolved": "4%"}, "mean coordination number": {"bar": "missed, with an error in a change of 13% (15% among films), against a bar of 10% and 69% for predicting no change", "least_change_taken_as_resolved": "17%"}}}, "atoms_in_the_cell": {"Ge": 28, "O": 64, "Pb": 8}, "density_g_per_cm3": 4.823, "youngs_modulus_gpa": 32.786, "mean_coordination": 4.306, "mean_bond_length_angstrom": 1.956, "formation_energy_ev_per_atom": -1.666, "bulk_modulus_gpa": 26.139, "shear_modulus_gpa": 12.698, "failures": [], "structure_from_the_learned_potential": {"cubic_cell_side_angstrom": 11.898, "positions_angstrom": {"Ge": [[7.535, 2.471, 4.497], [10.806, 7.927, 4.758], [2.481, 7.874, 7.811], [10.016, 2.533, 5.449], [3.057, 9.604, 10.237], [5.293, 10.328, 0.13], [0.977, 4.756, 0.196], [6.933, 7.831, 11.422], [3.708, 4.225, 4.614], [4.059, 6.981, 3.327], [5.308, 5.477, 0.603], [2.429, 2.32, 10.637], [2.902, 6.488, 10.5], [10.478, 11.803, 7.972], [0.757, 11.672, 10.072], [11.812, 6.288, 7.315], [9.903, 0.78, 10.829], [5.489, 2.739, 6.418], [0.05, 0.519, 4.949], [2.537, 1.842, 5.932], [3.349, 0.655, 1.241], [8.966, 9.527, 6.536], [7.029, 7.444, 8.084], [5.523, 2.857, 2.31], [4.828, 8.441, 5.822], [8.45, 10.39, 0.36], [10.25, 4.053, 8.605], [1.379, 3.663, 8.259]], "O": [[1.348, 2.422, 7.062], [2.513, 2.957, 4.54], [4.585, 10.429, 10.411], [7.164, 2.456, 2.759], [9.946, 3.574, 6.908], [0.354, 7.966, 3.804], [1.727, 10.51, 10.928], [0.737, 7.787, 7.693], [2.988, 5.757, 4.126], [7.766, 10.037, 5.388], [5.654, 3.776, 0.806], [1.34, 5.731, 10.637], [6.857, 3.752, 5.562], [11.794, 3.45, 9.191], [6.824, 11.113, 0.374], [8.965, 3.92, 9.736], [9.172, 11.075, 10.832], [10.965, 0.648, 6.469], [6.827, 8.021, 9.709], [4.409, 1.547, 2.322], [11.565, 0.321, 11.339], [5.593, 8.607, 0.35], [1.721, 1.115, 9.563], [3.126, 7.927, 6.182], [8.7, 1.352, 5.282], [10.542, 5.802, 8.399], [10.011, 1.174, 9.099], [3.639, 1.466, 11.561], [4.997, 4.048, 3.47], [3.133, 8.354, 2.976], [4.066, 1.485, 6.652], [9.099, 10.774, 7.755], [11.247, 4.821, 0.77], [11.494, 2.192, 4.556], [3.263, 6.648, 8.782], [9.119, 3.647, 4.349], [1.96, 5.429, 1.468], [9.296, 7.681, 3.949], [11.03, 6.424, 5.747], [5.033, 6.395, 2.023], [5.706, 8.313, 7.312], [8.514, 8.025, 7.339], [7.06, 5.736, 7.854], [9.278, 10.532, 1.862], [2.814, 9.444, 8.516], [4.674, 10.081, 5.331], [11.838, 10.959, 8.706], [4.175, 5.511, 11.176], [1.382, 3.063, 11.802], [5.327, 7.31, 4.567], [6.24, 2.496, 7.95], [1.768, 0.427, 1.831], [6.83, 6.136, 11.855], [2.923, 8.115, 11.144], [4.097, 10.94, 1.211], [1.248, 5.134, 7.297], [4.324, 4.123, 6.244], [9.286, 1.881, 0.043], [6.048, 1.513, 5.125], [1.758, 0.384, 5.352], [10.59, 9.257, 5.908], [11.627, 11.171, 3.838], [2.761, 3.522, 9.36], [8.368, 8.615, 0.115]], "Pb": [[6.598, 4.074, 9.38], [8.334, 5.49, 5.652], [2.043, 9.556, 4.45], [0.097, 10.812, 1.639], [0.62, 5.529, 3.19], [9.177, 4.05, 0.294], [6.031, 11.496, 6.498], [7.843, 9.202, 3.249]]}}, "structure_relaxed_by_dft": {"cubic_cell_side_angstrom": 11.753, "positions_angstrom": {"Ge": [[7.396, 2.517, 4.558], [10.346, 7.641, 4.615], [2.352, 7.959, 7.713], [9.876, 2.236, 5.48], [3.054, 9.488, 10.27], [5.681, 10.411, 0.029], [1.06, 4.604, 0.158], [6.878, 7.736, 11.183], [3.472, 4.423, 4.638], [3.502, 7.116, 3.102], [5.117, 5.516, 0.6], [2.751, 2.287, 10.422], [2.906, 6.383, 10.258], [10.367, 11.551, 7.974], [0.937, 11.579, 10.026], [11.659, 6.212, 7.241], [10.012, 0.746, 10.82], [5.285, 2.873, 6.388], [0.029, 0.221, 4.857], [2.365, 1.898, 5.883], [3.798, 0.82, 1.063], [8.733, 9.309, 6.511], [6.612, 7.348, 7.997], [5.385, 3.067, 2.468], [4.485, 8.579, 5.639], [8.705, 9.922, 0.142], [10.156, 3.865, 8.615], [1.373, 3.624, 8.185]], "O": [[1.132, 2.325, 7.047], [2.307, 3.096, 4.555], [4.479, 10.474, 10.51], [7.027, 2.581, 2.815], [9.932, 3.234, 6.966], [11.319, 7.576, 3.181], [1.564, 10.18, 10.874], [0.606, 7.723, 7.789], [2.629, 5.876, 4.099], [7.565, 9.937, 5.389], [5.585, 3.876, 0.921], [1.332, 5.649, 10.472], [6.686, 3.846, 5.552], [11.736, 3.417, 9.263], [7.305, 10.87, 11.323], [8.865, 3.796, 9.746], [9.975, 10.716, 11.01], [10.718, 0.405, 6.335], [6.194, 7.961, 9.595], [4.12, 1.889, 2.425], [11.752, 0.872, 11.055], [5.933, 8.739, 0.551], [2.232, 0.877, 9.505], [2.815, 8.136, 6.048], [8.395, 1.242, 5.372], [10.33, 5.617, 8.213], [9.766, 1.052, 9.058], [4.161, 1.692, 11.296], [4.81, 4.336, 3.517], [2.496, 8.449, 2.726], [3.888, 1.633, 6.641], [9.035, 10.442, 7.819], [11.163, 4.477, 0.715], [11.209, 1.825, 4.369], [3.189, 6.642, 8.548], [9.043, 3.488, 4.458], [1.844, 5.384, 1.514], [8.658, 7.291, 4.275], [11.042, 6.302, 5.592], [4.562, 6.597, 1.803], [5.446, 8.231, 7.048], [8.196, 7.86, 7.371], [6.702, 5.629, 7.925], [9.121, 9.742, 1.83], [2.844, 9.432, 8.526], [4.651, 10.245, 5.208], [0.122, 10.934, 8.597], [4.153, 5.333, 10.895], [1.798, 3.016, 11.685], [4.853, 7.578, 4.231], [6.091, 2.51, 7.879], [2.352, 11.726, 1.36], [6.703, 6.11, 0.032], [3.13, 7.932, 11.068], [5.15, 11.405, 1.344], [1.24, 5.063, 7.186], [4.131, 4.284, 6.251], [9.105, 1.666, 0.157], [5.822, 1.632, 5.07], [1.74, 0.364, 5.288], [10.3, 9.017, 5.733], [0.119, 10.655, 3.768], [2.87, 3.497, 9.114], [8.538, 8.262, 11.254]], "Pb": [[6.445, 3.923, 9.464], [8.354, 5.332, 5.999], [2.829, 10.644, 3.415], [11.603, 9.426, 1.864], [0.291, 5.152, 3.072], [9.0, 3.835, 0.422], [6.04, 11.539, 6.509], [7.33, 8.891, 3.334]]}}, "run_times": ["melt and quench on the learned potential PET-MAD-S 1.6 (with VASP's single points, to correct its pressure), 6 runs (100 atoms): 8,330 to 11,975 s each on 4 vCPUs (AMD EPYC, Intel Xeon).", "r²SCAN+rVV10 relaxation in VASP, 6 runs (100 atoms): 1,233 to 4,257 s each on 16 vCPUs (AMD EPYC, Intel Xeon).", "r²SCAN response to a field in VASP, 4 runs (100 atoms): 1,482 to 4,002 s each on 16 vCPUs (AMD EPYC, Intel Xeon).", "r²SCAN response to a field in VASP (again, by damped steps, as the Born charges had missed their sum rule), 2 runs (100 atoms): 2,643 to 4,810 s each on 16 vCPUs (AMD EPYC, Intel Xeon).", "r²SCAN+rVV10 force constants in VASP, 4 runs (100 atoms): 1,239 to 1,872 s each on 16 vCPUs (AMD EPYC).", "r²SCAN+rVV10 elastic constants in VASP, 6 runs (100 atoms): 1,847 to 4,219 s each on 16 vCPUs (AMD EPYC, Intel Xeon).", "HSE06 levels in VASP, 4 runs (100 atoms): 312 to 460 s each on 16 vCPUs (Intel Xeon).", "r²SCAN optical spectrum in VASP, 4 runs (100 atoms): 951 to 1,465 s each on 16 vCPUs (AMD EPYC, Intel Xeon)."]}